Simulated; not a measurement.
{"formula": "FeOF", "space_group": "P4_12_12", "property": "magnetic ground state among collinear orders", "method": {"name": "r²SCAN+U (U = 2.5 eV on Fe)", "program": "dft", "known_error": "On oxides and halides with a U in our tests, it told rightly whether a magnet has a net moment or is an antiferromagnet in 158 of 184, missed measured ordered moments by 0.3 μB on average, and gave an order to 10 of 11 that really have none. Its competing phases and elements may have used any of our builds. Put on one zero, their energies agreed within 0.13 meV per atom in nine of ten, but about one magnetic run in fifty ended in another state."}, "notes": ["The moments are spins alone, and a site's is that within a sphere whose radius is about 0.4 of its atom's shortest bond.", "In our tests on oxides, the gap in r²SCAN with a U missed measured ones by 0.5 eV on average, and was about as often too wide as too narrow."], "caution": "Some of these results are doubtful; see the notes after them.", "values": {"magnetic_order": "antiferromagnetic", "kind_of_order_is_decided_in_this_method": true, "net_moment_μB_per_formula_unit": 0.0, "site_moments_μB": {"Fe": [3.85, -3.85], "O": [0.03, -0.03], "F": [0.1, -0.1]}, "list_of_orders": [{"order": "the ground state's order (spins opposed in none of the Fe–Fe pairs at 3.05 Å, all at 3.45 Å, all at 3.96 Å and none at 4.77 Å)", "energy_meV_per_magnetic_atom": -201}, {"order": "spins opposed in half of the Fe–Fe pairs at 3.05 Å, 3/4 at 3.45 Å, 3/4 at 3.96 Å and none at 4.77 Å", "energy_meV_per_magnetic_atom": -168}, {"order": "spins opposed in half of the Fe–Fe pairs at 3.05 Å, 3/4 at 3.45 Å, 1/4 at 3.96 Å and half at 4.77 Å", "energy_meV_per_magnetic_atom": -163}, {"order": "spins opposed in all of the Fe–Fe pairs at 3.05 Å, half at 3.45 Å, half at 3.96 Å and none at 4.77 Å", "energy_meV_per_magnetic_atom": -134}, {"order": "parallel spins", "energy_meV_per_magnetic_atom": 0}]}, "structure": {"cell": {"a": 4.74, "c": 5.95}, "sites": [["Fe", "4a", 0.0428, 0.0428, 0], ["O", "4a", 0.3197, 0.3197, 0], ["F", "4a", 0.7047, 0.7047, 0]], "relaxed_in": "r²SCAN+U (U = 2.5 eV on Fe)", "starting_structure": "a calculated one from the Materials Project"}, "ground_state": {"method": "r²SCAN+U", "program": "dft", "energy_above_hull_meV_per_atom": 26}, "notes_on_the_results": {"notes": ["By their coarse meshes of k-points, the list's energies can be several meV off.", "Another structure of this formula, one from the Materials Project in space group P4_2/m, lies 24 meV per atom below the crystal.", "Spins are parallel out to 3.03 Å, and opposed in all of the Fe–Fe pairs at 3.42 Å and in all at 3.94 Å. The spins form alternating (100) layers, 2.4 Å apart.", "This is the lowest state found from 12 collinear starts. The list's distances and energies, per Fe, are from rougher runs with fewer k-points, on the structure relaxed from parallel spins. With the two compared states relaxed and with the full k-points, this state lies 215 meV per Fe below parallel spins. The list leaves out further states, from −130 up."]}}